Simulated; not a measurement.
{"formula": "Pt2CuB2", "space_group": "I4/mmm", "property": "orbital make-up of the electronic states", "method": {"name": "r²SCAN, with Löwdin's projections of the states", "program": "our DFT code", "known_error": "In our tests on 61 crystals, our DFT code and VASP agreed within 0.05 eV on a centre and 1 point on a share nine times in ten, but another choice of orbitals often changes a share by 10 to 60% of itself, and typically moves a centre by 0.1 eV, or by 0.3 for an early metal's d and 0.7 for a metal's p."}, "notes": ["Our DFT code projects the states on free atoms' orbitals, made orthogonal by Löwdin's method, and our own script averages over energy, so counts and shares are approximate.", "A shell's centre is the mean energy of the middle 80% of its filled states, over all its element's atoms, and its marks are the means around their 10% and 90% points. Its count includes its share of the bonds, so a formally empty shell has one too.", "Energies are from the Fermi level, and states are counted down to −12 eV, or −17 for B 2p. A shell may have gaps between its marks, so its centre is a mean and needn't be a level. Weight in a distant band can pull a mark far out, and the centre too.", "Densities of states are of both spins, and are converged to about 5%, except beside narrow peaks and in dips. Those at the Fermi level are averaged over about 0.1 eV, so beside a steep edge they take in its tail.", "The rest of the states lies in shells that aren't named, such as most elements' outer s, or in no orbital, as between the atoms. Most metals' empty p shells aren't projected on, so their neighbours' counts and shares take in part of that weight.", "These states are calculated without spin–orbit coupling, which would split Pt 5d."], "structure": {"cell": {"a": 3.135, "c": 11.693}, "sites": [["Pt", "4e", 0, 0, 0.3744], ["Cu", "2a", 0, 0, 0], ["B", "4d", 0, 0.5, 0.25]], "relaxed_in": "r²SCAN", "starting_structure": "a calculated one from the Open Quantum Materials Database"}, "values": {"filled_shells": {"Pt 5d": {"electrons_per_atom": 8.7, "centre_eV": -4.88, "lower_mark_eV": -7.6, "upper_mark_eV": -2.1}, "Cu 3d": {"electrons_per_atom": 9.7, "centre_eV": -2.63, "lower_mark_eV": -4.6, "upper_mark_eV": -1.8}, "B 2p": {"electrons_per_atom": 2.4, "centre_eV": -5.83, "lower_mark_eV": -10.4, "upper_mark_eV": -1.5}}, "states_at_the_fermi_level_per_eV_per_atom": 0.18, "mean_states_per_eV_per_atom_in_ranges_from_the_fermi_level": {"−1.5 to 0 eV": 0.27, "−0.3 to 0 eV": 0.18, "0 to 0.3 eV": 0.19, "0 to 1.5 eV": 0.25}, "shares_at_the_fermi_level_percent": {"Pt 5d": 28, "B 2p": 27, "Cu 3d": 6, "the rest": 39}, "states_at_the_fermi_level_per_eV_per_atom_of_its_element": {"Pt 5d": 0.13, "Cu 3d": 0.052, "B 2p": 0.12}}, "ground_state": {"method": "r²SCAN", "program": "our DFT code", "energy_above_hull_meV_per_atom": 46, "magnetic_order": "none"}, "notes_on_the_results": {"notes": ["Within 1.5 eV of the Fermi level the density of states, per eV and atom and averaged over about 0.1 eV, is highest (0.60) at the lower end of that range. Within 1.5 eV of the Fermi level it is lowest (0.13) at −0.90 eV."]}, "run_times": {"this_property": ["Our DFT code, r²SCAN single point with density of states (5 atoms, 12×12×12 k-mesh, 22×22×22 k-mesh for the density of states): 12 s on 16 vCPUs (AMD EPYC)."]}}